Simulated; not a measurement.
{"material": "BaGeO₃/SrHfO₃ on NdScO₃(001)", "family": "junctions of perovskite oxides", "design": {"substrate": "NdScO3", "face": "001", "first": "BaGeO3", "second": "SrHfO3"}, "junction": "BaGeO₃/SrHfO₃ on NdScO₃(001)", "structure": "perovskite", "substrate": "NdScO₃", "face": "(001)", "method": {"program": "dft", "version": "0.2.0 for most permittivities and relaxations of superlattices", "settings": "PAW at 520 eV. Each layer is relaxed in r²SCAN as a strained bulk crystal. Its band edges are those of a dielectric-dependent hybrid, which is PBE0 with its share of exact exchange set once to the inverse of the layer's electronic permittivity in r²SCAN. r²SCAN adds the shifts from a finer k-mesh and from spin–orbit coupling. The potentials at the atoms of an r²SCAN superlattice line up the two layers, whose middles are held while the interfaces relax, and the barriers are the mean of its two interfaces'."}, "check_against_measurements": {"summary": "The barrier for holes was compared with five measured junctions (Schafranek et al., 2011; Treske et al., 2015; Baniecki et al., 2017; Kim et al., 2019; Hoffmann et al., 2026), which are too few for a verdict. Two of the five are photoemission values that their authors think 0.3 and 0.4 eV too small, and two more junctions were left out since laboratories disagree. Its mean error was 0.58 eV in a value, more than the measured values' mean size of 0.34 eV, and 0.43 eV in a change between two junctions, which beats predicting no change (0.73 eV) only through one of the five. Two barriers calculated as 1.1 eV were measured as 0.16 and 0.30 eV, and one calculated as −0.54 eV as 0.15 eV. HSE06, which hadn't been chosen beforehand, did better on the same five, with 0.37 eV in a value and 0.16 eV in a change. The barrier for electrons did worse than predicting no change, with a mean error of 1.2 eV on six junctions, whose values were derived from valence offsets and gaps, or from tunnelling fits that their authors call underestimates (Kim et al., 2017 and 2019; Cho et al., 2021). Alloys and the gaps are unchecked.", "properties": {"barrier for holes": {"bar": "missed, with too few cases, an error in a change of 0.43 eV, against a bar of 0.35 and 0.73 for predicting no change, and an error in a value of 0.58 eV, against a bar of 0.17", "least_change_taken_as_resolved": "0.75 eV"}}, "failed": {"barrier for electrons": "an error in a change of 0.83 eV, against a bar of 0.13 and 0.27 for predicting no change"}}, "warnings": "An alloy is one small ordered cell, the interfaces are undoped, and the atoms don't vibrate. Whether a layer could be grown, or would relax its strain, separate or take another structure, is untested. Each bulk layer keeps a centre of inversion, so a ferroelectric is calculated unpolarised. The superlattice's free planes can polarise. In five junctions with a titanate, barring their moves in the plane changed the r²SCAN line-up by up to 0.05 eV. Relaxed in the DFT code's r²SCAN, eleven alloys' lattice constants lay from 0.1% below to 0.8% above the interpolated ones, so an alloy's strains can be out by that much. Two B cations in equal amounts are in rock-salt order, whose gap may be far from a random alloy's. The layers share an AO plane at one interface and a BO₂ plane at the other, and the barriers are the mean of the two. Those planes leave no charge even where the cations' valences differ, so any electron gas is left out.", "definitions": "The barrier for electrons is the second layer's conduction edge less the first's, and that for holes is the first's valence edge less the second's. Of the four methods, the last is the result, and the only one that the check against measurements speaks of. The substrate only sets the lattice in the plane. Strain is positive under tension, against a lattice that in an alloy is interpolated linearly between calculated ones.", "barriers_from_the_first_layer_into_the_second_eV": {"r²SCAN": {"electrons": 3.597, "holes": 0.379}, "HSE06": {"electrons": 3.774, "holes": 0.287}, "dielectric-dependent hybrid": {"electrons": 3.97, "holes": 0.624}, "that hybrid with spin–orbit coupling": {"electrons": 3.908, "holes": 0.585}}, "calculated_alignment": "straddling (type I)", "layers": [{"material": "BaGeO₃", "is_an_ordered_model_of_an_alloy": false, "strains_along_the_cell_vectors_in_the_plane_percent": [2.56, 2.56], "principal_strains_in_the_plane_percent": [2.56, 2.56], "strain_along_the_growth_percent": -1.29, "mean_bonds_A": {"Ge–O": 1.984}, "mean_B_O_B_angles_degrees": {"in the plane": 180.0, "across the plane": 180.0}, "electronic_permittivity_r2scan": 5.2, "share_of_exact_exchange": 0.192, "orbitals_of_the_edges_r2scan": {"valence": {"O 2p": 0.999}, "conduction": {"O 2s": 0.182, "O 2p": 0.265, "Ge 4s": 0.522, "Ba 6s": 0.024}}, "gap_eV": {"r²SCAN": 0.674, "HSE06": 1.673, "dielectric-dependent hybrid": 1.831, "that hybrid with spin–orbit coupling": 1.828}, "structure_before_relaxing_A": {"symbols": ["O", "O", "O", "O", "O", "O", "O", "O", "O", "O", "O", "O", "Ge", "Ge", "Ge", "Ge", "Ba", "Ba", "Ba", "Ba"], "cell": [[5.683, 0.0, 0.0], [0.0, 5.683, 0.0], [0.0, 0.0, 7.717928]], "positions": [[1.278675, 1.562825, -0.192952], [4.120175, 1.278675, 0.192952], [1.562825, 4.404325, -0.192952], [4.404325, 4.120175, 0.192952], [0.284144, 0.0, 1.929482], [2.557356, 2.8415, 1.929482], [1.562825, 1.278675, 4.051916], [4.404325, 1.562825, 3.666012], [1.278675, 4.120175, 4.051916], [4.120175, 4.404325, 3.666012], [-0.284144, 0.0, 5.788446], [3.125644, 2.8415, 5.788446], [0.0, 0.0, 0.0], [2.8415, 2.8415, 0.0], [0.0, 0.0, 3.858964], [2.8415, 2.8415, 3.858964], [2.8415, 0.0, 1.929482], [0.0, 2.8415, 1.929482], [2.8415, 0.0, 5.788446], [0.0, 2.8415, 5.788446]]}, "structure_after_relaxing_A": {"symbols": ["O", "O", "O", "O", "O", "O", "O", "O", "O", "O", "O", "O", "Ge", "Ge", "Ge", "Ge", "Ba", "Ba", "Ba", "Ba"], "cell": [[5.683, 0.0, 0.0], [0.0, 5.683, 0.0], [0.0, -6.2e-05, 7.735026]], "positions": [[1.298761, 1.298717, 7.734999], [4.140261, 1.54272, 2.7e-05], [1.542739, 4.140217, 7.734999], [4.384239, 4.38422, 2.7e-05], [4e-05, -1.6e-05, 1.933756], [2.84146, 2.841484, 1.933756], [1.542739, 1.542689, 3.86754], [4.384239, 1.298748, 3.867486], [1.298761, 4.384189, 3.86754], [4.140261, 4.140248, 3.867486], [5.68296, -4.7e-05, 5.801269], [2.84154, 2.841453, 5.801269], [0.0, -0.0, 0.0], [2.8415, 2.8415, -0.0], [0.0, -3.1e-05, 3.867513], [2.8415, 2.841469, 3.867513], [2.841504, -1.6e-05, 1.933756], [-4e-06, 2.841484, 1.933756], [2.841496, -4.7e-05, 5.801269], [4e-06, 2.841453, 5.801269]]}}, {"material": "SrHfO₃", "is_an_ordered_model_of_an_alloy": false, "strains_along_the_cell_vectors_in_the_plane_percent": [-1.68, -1.68], "principal_strains_in_the_plane_percent": [-1.68, -1.68], "strain_along_the_growth_percent": 1.14, "mean_bonds_A": {"Hf–O": 2.071}, "mean_B_O_B_angles_degrees": {"in the plane": 155.2, "across the plane": 160.5}, "electronic_permittivity_r2scan": 4.09, "share_of_exact_exchange": 0.244, "orbitals_of_the_edges_r2scan": {"valence": {"O 2p": 0.977, "Hf 5p": 0.01, "Hf 4f": 0.01}, "conduction": {"O 2p": 0.024, "Hf 5d": 0.975}}, "gap_eV": {"r²SCAN": 4.65, "HSE06": 5.734, "dielectric-dependent hybrid": 6.424, "that hybrid with spin–orbit coupling": 6.321}, "structure_before_relaxing_A": {"symbols": ["O", "O", "O", "O", "O", "O", "O", "O", "O", "O", "O", "O", "Hf", "Hf", "Hf", "Hf", "Sr", "Sr", "Sr", "Sr"], "cell": [[5.683, 0.0, 0.0], [0.0, 5.683, 0.0], [0.0, 0.0, 8.257427]], "positions": [[1.278675, 1.562825, -0.20644], [4.120175, 1.278675, 0.20644], [1.562825, 4.404325, -0.20644], [4.404325, 4.120175, 0.20644], [0.284145, 0.0, 2.064357], [2.557355, 2.8415, 2.064357], [1.278675, 1.562825, 4.335153], [4.120175, 1.278675, 3.922274], [1.562825, 4.404325, 4.335153], [4.404325, 4.120175, 3.922274], [-0.284145, 0.0, 6.19307], [3.125645, 2.8415, 6.19307], [0.0, 0.0, 0.0], [2.8415, 2.8415, 0.0], [0.0, 0.0, 4.128713], [2.8415, 2.8415, 4.128713], [2.8415, 0.0, 2.064357], [0.0, 2.8415, 2.064357], [2.8415, 0.0, 6.19307], [0.0, 2.8415, 6.19307]]}, "structure_after_relaxing_A": {"symbols": ["O", "O", "O", "O", "O", "O", "O", "O", "O", "O", "O", "O", "Hf", "Hf", "Hf", "Hf", "Sr", "Sr", "Sr", "Sr"], "cell": [[5.683, 0.0, 0.0], [0.0, 5.683, 0.0], [0.0, 0.0, 8.267178]], "positions": [[1.171986, 1.669732, 8.000847], [4.013486, 1.171768, 0.266331], [1.669514, 4.511232, 8.000847], [4.511014, 4.013268, 0.266331], [0.347432, 0.077389, 2.066794], [2.494068, 2.918889, 2.066794], [1.171986, 1.669732, 4.39992], [4.013486, 1.171768, 3.867258], [1.669514, 4.511232, 4.39992], [4.511014, 4.013268, 3.867258], [5.335568, -0.077389, 6.200383], [3.188932, 2.764111, 6.200383], [0.0, -0.0, -0.0], [2.8415, 2.8415, -0.0], [0.0, 0.0, 4.133589], [2.8415, 2.8415, 4.133589], [2.86239, -0.149302, 2.066794], [-0.02089, 2.692198, 2.066794], [2.82061, 0.149302, 6.200383], [0.02089, 2.990802, 6.200383]]}}], "superlattice": {"thicknesses_A": {"BaGeO₃": 21.3, "SrHfO₃": 26.9}, "atoms_held": [1, 3, 6, 8, 11, 14, 17, 20, 23, 26, 29, 31, 34, 36, 39, 42, 45, 48, 51, 53, 56, 59, 63, 66, 70, 73, 76, 79, 82, 85, 89, 92, 95, 98, 102, 105, 108, 111, 115, 118], "structure_before_relaxing_A": {"symbols": ["O", "O", "O", "O", "O", "O", "O", "O", "O", "O", "O", "O", "O", "O", "O", "O", "O", "O", "O", "O", "O", "O", "O", "O", "O", "O", "O", "O", "O", "O", "O", "O", "O", "Ge", "Ge", "Ge", "Ge", "Ge", "Ge", "Ge", "Ge", "Ge", "Ge", "Ge", "Ba", "Ba", "Ba", "Ba", "Ba", "Ba", "Ba", "Ba", "Ba", "Ba", "Ba", "O", "O", "O", "O", "O", "O", "O", "O", "O", "O", "O", "O", "O", "O", "O", "O", "O", "O", "O", "O", "O", "O", "O", "O", "O", "O", "O", "O", "O", "O", "O", "O", "O", "O", "O", "O", "O", "O", "O", "Hf", "Hf", "Hf", "Hf", "Hf", "Hf", "Hf", "Hf", "Hf", "Hf", "Hf", "Hf", "Hf", "Sr", "Sr", "Sr", "Sr", "Sr", "Sr", "Sr", "Sr", "Sr", "Sr", "Sr", "Sr", "Sr"], "cell": [[5.683, 0.0, 0.0], [0.0, 5.683, 0.0], [0.0, -0.00017, 48.13965]], "positions": [[1.298761, 1.298609, 48.139623], [1.298761, 1.298717, 7.734999], [1.298761, 1.298655, 15.470025], [4.140261, 1.542658, 7.735053], [4.140261, 1.542596, 15.470079], [1.542739, 4.140109, 48.139623], [1.542739, 4.140217, 7.734999], [1.542739, 4.140155, 15.470025], [4.384239, 4.384158, 7.735053], [4.384239, 4.384096, 15.470079], [4e-05, 5.682984, 1.933756], [4e-05, 5.682922, 9.668782], [4e-05, 5.68286, 17.403808], [2.84146, 2.841484, 1.933756], [2.84146, 2.841422, 9.668782], [2.84146, 2.84136, 17.403808], [1.542739, 1.542689, 3.86754], [1.542739, 1.542627, 11.602566], [1.542739, 1.542565, 19.337592], [4.384239, 1.298748, 3.867486], [4.384239, 1.298686, 11.602512], [4.384239, 1.298624, 19.337538], [1.298761, 4.384189, 3.86754], [1.298761, 4.384127, 11.602566], [1.298761, 4.384065, 19.337592], [4.140261, 4.140248, 3.867486], [4.140261, 4.140186, 11.602512], [4.140261, 4.140124, 19.337538], [5.68296, 5.682953, 5.801269], [5.68296, 5.682891, 13.536295], [2.84154, 2.841453, 5.801269], [2.84154, 2.841391, 13.536295], [2.84154, 2.841329, 21.271321], [0.0, 0.0, 0.0], [0.0, 5.682938, 7.735026], [0.0, 5.682876, 15.470052], [2.8415, 2.841438, 7.735026], [2.8415, 2.841376, 15.470052], [0.0, 5.682969, 3.867513], [0.0, 5.682907, 11.602539], [0.0, 5.682845, 19.337565], [2.8415, 2.841469, 3.867513], [2.8415, 2.841407, 11.602539], [2.8415, 2.841345, 19.337565], [2.841504, 5.682984, 1.933756], [2.841504, 5.682922, 9.668782], [2.841504, 5.68286, 17.403808], [5.682996, 2.841484, 1.933756], [5.682996, 2.841422, 9.668782], [5.682996, 2.84136, 17.403808], [2.841496, 5.682953, 5.801269], [2.841496, 5.682891, 13.536295], [4e-06, 2.841453, 5.801269], [4e-06, 2.841391, 13.536295], [4e-06, 2.841329, 21.271321], [1.171986, 1.669562, 23.071785], [1.171986, 1.669562, 31.338963], [1.171986, 1.669561, 39.606141], [4.013486, 1.171597, 23.604447], [4.013486, 1.171597, 31.871625], [4.013486, 1.171597, 40.138803], [4.013486, 1.171768, 0.266331], [1.669514, 4.511061, 23.071785], [1.669514, 4.511061, 31.338963], [1.669514, 4.511061, 39.606141], [4.511014, 4.013097, 23.604447], [4.511014, 4.013097, 31.871625], [4.511014, 4.013097, 40.138803], [4.511014, 4.013268, 0.266331], [0.347432, 0.077219, 25.40491], [0.347432, 0.077219, 33.672088], [0.347432, 0.077219, 41.939266], [2.494068, 2.918718, 25.40491], [2.494068, 2.918718, 33.672088], [2.494068, 2.918718, 41.939266], [1.171986, 1.669561, 27.738036], [1.171986, 1.669562, 36.005214], [1.171986, 1.669562, 44.272392], [4.013486, 1.171597, 27.205374], [4.013486, 1.171597, 35.472552], [4.013486, 1.171597, 43.73973], [1.669514, 4.511061, 27.738036], [1.669514, 4.511061, 36.005214], [1.669514, 4.511061, 44.272392], [4.511014, 4.013097, 27.205374], [4.511014, 4.013097, 35.472552], [4.511014, 4.013097, 43.73973], [5.335568, 5.60544, 21.271321], [5.335568, 5.605441, 29.538499], [5.335568, 5.60544, 37.805677], [5.335568, 5.60544, 46.072855], [3.188932, 2.76394, 29.538499], [3.188932, 2.763941, 37.805677], [3.188932, 2.76394, 46.072855], [-0.0, 5.68283, 23.338116], [-0.0, 5.68283, 31.605294], [-0.0, 5.68283, 39.872472], [2.8415, 2.841329, 23.338116], [2.8415, 2.84133, 31.605294], [2.8415, 2.84133, 39.872472], [2.8415, 2.8415, 0.0], [-0.0, 5.68283, 27.471705], [-0.0, 5.682829, 35.738883], [-0.0, 5.68283, 44.006061], [2.8415, 2.84133, 27.471705], [2.8415, 2.84133, 35.738883], [2.8415, 2.84133, 44.006061], [2.86239, 5.533528, 25.40491], [2.86239, 5.533527, 33.672088], [2.86239, 5.533528, 41.939266], [5.66211, 2.692028, 25.40491], [5.66211, 2.692028, 33.672088], [5.66211, 2.692027, 41.939266], [2.82061, 0.149132, 21.271321], [2.82061, 0.149132, 29.538499], [2.82061, 0.149132, 37.805677], [2.82061, 0.149132, 46.072855], [0.02089, 2.990631, 29.538499], [0.02089, 2.990631, 37.805677], [0.02089, 2.990631, 46.072855]]}, "structure_after_relaxing_A": {"symbols": ["O", "O", "O", "O", "O", "O", "O", "O", "O", "O", "O", "O", "O", "O", "O", "O", "O", "O", "O", "O", "O", "O", "O", "O", "O", "O", "O", "O", "O", "O", "O", "O", "O", "Ge", "Ge", "Ge", "Ge", "Ge", "Ge", "Ge", "Ge", "Ge", "Ge", "Ge", "Ba", "Ba", "Ba", "Ba", "Ba", "Ba", "Ba", "Ba", "Ba", "Ba", "Ba", "O", "O", "O", "O", "O", "O", "O", "O", "O", "O", "O", "O", "O", "O", "O", "O", "O", "O", "O", "O", "O", "O", "O", "O", "O", "O", "O", "O", "O", "O", "O", "O", "O", "O", "O", "O", "O", "O", "O", "Hf", "Hf", "Hf", "Hf", "Hf", "Hf", "Hf", "Hf", "Hf", "Hf", "Hf", "Hf", "Hf", "Sr", "Sr", "Sr", "Sr", "Sr", "Sr", "Sr", "Sr", "Sr", "Sr", "Sr", "Sr", "Sr"], "cell": [[5.683, 0.0, 0.0], [0.0, 5.683, 0.0], [0.0, -0.00017, 48.13965]], "positions": [[1.361093, 1.346292, 47.926114], [1.298761, 1.298717, 7.734999], [1.232255, 1.225235, 15.500066], [4.140261, 1.542658, 7.735053], [4.14695, 1.493787, 15.461095], [1.348265, 4.309783, 47.922823], [1.542739, 4.140217, 7.734999], [1.599061, 4.062021, 15.496081], [4.384239, 4.384158, 7.735053], [4.373286, 4.331025, 15.45441], [0.112491, 5.658565, 1.917009], [4e-05, 5.682922, 9.668782], [-0.124282, 5.675386, 17.411439], [2.741058, 2.817994, 2.008082], [2.84146, 2.841422, 9.668782], [2.957258, 2.851874, 17.415583], [1.511089, 1.472771, 3.887881], [1.542739, 1.542627, 11.602566], [1.622475, 1.61383, 19.376544], [4.428959, 1.23452, 3.840029], [4.384239, 1.298686, 11.602512], [4.371904, 1.393036, 19.325641], [1.326033, 4.321906, 3.882172], [1.298761, 4.384127, 11.602566], [1.236856, 4.508508, 19.39663], [4.104295, 4.082042, 3.858704], [4.140261, 4.140186, 11.602512], [4.102594, 4.265956, 19.355724], [5.715954, 5.660904, 5.807392], [5.68296, 5.682891, 13.536295], [2.804945, 2.814692, 5.80179], [2.84154, 2.841391, 13.536295], [3.000583, 2.841548, 21.226195], [-0.00519, 0.002777, -0.131112], [0.0, 5.682938, 7.735026], [-0.158537, 5.803616, 15.482688], [2.8415, 2.841438, 7.735026], [2.995941, 2.964801, 15.47952], [0.140032, 5.792779, 3.846959], [0.0, 5.682907, 11.602539], [-0.208085, 5.564167, 19.353963], [2.707177, 2.954522, 3.889474], [2.8415, 2.841407, 11.602539], [3.033404, 2.716073, 19.348855], [2.912206, 5.694758, 1.947669], [2.841504, 5.682922, 9.668782], [2.702681, 5.688838, 17.409676], [5.627757, 2.856791, 1.945793], [5.682996, 2.841422, 9.668782], [5.816762, 2.847443, 17.415575], [2.892104, 5.69427, 5.807214], [2.841496, 5.682891, 13.536295], [-0.050584, 2.850363, 5.806803], [4e-06, 2.841391, 13.536295], [0.086384, 2.855726, 21.24203], [1.211271, 1.632485, 23.259166], [1.171986, 1.669562, 31.338963], [1.16729, 1.671028, 39.621777], [4.03654, 1.175184, 23.525825], [4.013486, 1.171597, 31.871625], [4.00255, 1.159717, 40.124234], [4.331096, 1.368862, -0.043681], [1.6961, 4.517737, 23.131166], [1.669514, 4.511061, 31.338963], [1.67365, 4.515058, 39.618629], [4.520392, 4.007127, 23.588971], [4.511014, 4.013097, 31.871625], [4.522101, 3.999418, 40.12167], [4.305692, 4.328999, -0.050721], [0.29337, 0.033515, 25.408447], [0.347432, 0.077219, 33.672088], [0.297819, 0.057067, 41.951986], [2.554152, 2.930174, 25.405664], [2.494068, 2.918718, 33.672088], [2.534782, 2.906834, 41.928848], [1.168136, 1.674039, 27.707452], [1.171986, 1.669562, 36.005214], [1.105297, 1.727748, 44.18116], [4.000324, 1.152795, 27.214371], [4.013486, 1.171597, 35.472552], [3.981008, 1.130983, 43.82956], [1.680732, 4.516228, 27.723959], [1.669514, 4.511061, 36.005214], [1.731896, 4.565313, 44.189581], [4.539016, 3.985371, 27.252516], [4.511014, 4.013097, 35.472552], [4.541187, 3.975911, 43.839439], [5.47108, 5.708072, 21.232972], [5.342968, 5.61311, 29.541443], [5.335568, 5.60544, 37.805677], [5.511654, 5.660569, 46.118398], [3.181618, 2.758182, 29.541138], [3.188932, 2.763941, 37.805677], [3.025961, 2.791651, 46.046321], [0.008803, 5.659003, 23.349342], [0.0, 5.68283, 31.605294], [-0.00626, 5.682061, 39.87482], [2.853335, 2.831493, 23.349358], [2.8415, 2.84133, 31.605294], [2.846868, 2.842025, 39.862262], [2.826648, 2.844983, -0.08541], [-0.005267, 5.678826, 27.476514], [0.0, 5.682829, 35.738883], [0.019153, 5.668258, 44.029088], [2.853561, 2.844712, 27.475833], [2.8415, 2.84133, 35.738883], [2.819658, 2.825399, 43.981079], [2.845634, 5.562746, 25.372273], [2.86239, 5.533527, 33.672088], [2.85225, 5.546209, 41.951059], [5.688193, 2.700139, 25.415607], [5.66211, 2.692028, 33.672088], [5.666443, 2.701195, 41.953327], [2.750428, 0.01477, 21.177889], [2.821521, 0.147285, 29.535147], [2.82061, 0.149132, 37.805677], [2.860577, 0.036835, 46.120591], [0.022852, 2.986243, 29.533849], [0.02089, 2.990631, 37.805677], [-0.033512, 2.870454, 46.119486]]}}, "run_times": ["r²SCAN relaxation of a strained layer in the DFT code, 4 runs (20 atoms): 21 to 92 s each on 16 vCPUs (AMD EPYC, Intel Xeon).", "r²SCAN bands and permittivity of a strained layer in the DFT code (20 atoms): 491 s on 16 vCPUs (AMD EPYC).", "r²SCAN, HSE06, dielectric-dependent hybrid and spin–orbit levels of a strained layer in the DFT code, 2 runs (20 atoms): 184 to 237 s each on 16 vCPUs (Intel Xeon).", "r²SCAN bands and permittivity of a strained layer in the DFT code (20 atoms): 70 s on 16 vCPUs (AMD EPYC).", "r²SCAN relaxation of the superlattice (120 atoms): 308 s on 16 vCPUs (Intel Xeon)."]}